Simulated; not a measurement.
{"formula": "HgZnS2", "space_group": "P-4m2", "property": "surface energy and band edges", "of": {"face": "(0 0 1)", "termination": "half a plane of Hg, with S at 1.61 Å beneath it as cut"}, "method": {"name": "r²SCAN on a slab, with HSE06 for the band edges that are marked so", "program": "dft", "known_error": "In our tests on ten faces, ionisation energies were on average 0.4 eV off in HSE06 and 0.8 in r²SCAN, and up to 1.1 and 1.7 too low (MgO), and seven faces' affinities 0.3 and 0.4 eV off on average, and up to 0.9 and 1.2; the surface energy is untested."}, "notes": ["The cut leaves half of one plane on each side, and a face that ends in a whole plane can have very different values.", "The cut breaks 12.7 Hg–S (2.55 Å) bonds per nm², for the two new faces together.", "The slab is bare and stoichiometric. A learned potential (PET-OMat) chose its cut and starting positions, from which r²SCAN relaxed it, with its middle held. A reconstruction may have been missed.", "The values leave out spin–orbit coupling."], "caution": "Some of these results are doubtful; see the notes after them.", "values": {"surface_energy_J_per_m2": 0.31, "ionisation_energy_eV": 5.58, "electron_affinity_eV": 4.66, "ionisation_energy_hse06_eV": 5.93, "electron_affinity_hse06_eV": 4.4, "gap_at_face_eV": 0.91, "tensile_surface_stress_averaged_over_directions_N_per_m": 0.0, "outer_atoms_move_out_from_slab_middle_A": {"Hg": -1.17}}, "structure": {"cell": {"a": 3.963, "c": 5.744}, "sites": [["Hg", "1a", 0, 0, 0], ["Zn", "1c", 0.5, 0.5, 0.5], ["S", "2g", 0, 0.5, 0.28]], "relaxed_in": "r²SCAN", "starting_structure": "a calculated one from the Open Quantum Materials Database", "slab": {"atoms": 32, "thickness_A": 23.0, "surface_cell": {"a": 5.61, "b": 5.61, "gamma": 90.0}}}, "ground_state": {"method": "r²SCAN", "program": "dft", "energy_above_hull_meV_per_atom": 34, "magnetic_order": "none"}, "notes_on_the_results": {"notes": ["Relaxing moves Hg atoms by up to 1.2 Å, so the values are of a face that has rearranged, and may no longer end as it was cut.", "The remaining notes are on the crystal's structure and ground state.", "Learned potentials relaxed some other structures of this formula and put them higher, and DFT didn't calculate them, so one may still be lower.", "Without spin–orbit coupling, a narrow gap in r²SCAN of a compound of Sb, Te, Hg or Tl can be too wide as well as too narrow."]}, "run_times": {"this_property": ["The learned potential PET-OMat, first guess at the structure, which DFT may not use (4 atoms): 8 s on 4 vCPUs (Intel Xeon).", "The learned potential PET-OMat, screening and relaxations of candidate slabs, 3 runs (at most 128 atoms): from 42 s (1 face) to 3.0 min (12 faces) on 16 vCPUs (AMD EPYC), summing to 4.5 min.", "r²SCAN relaxation in a fixed cell, 8 runs (cell with vacuum): from 16 s (24 atoms, 16 k-points, 5 steps) to 74 s (48 atoms, 12 k-points, 6 steps) on 16 vCPUs (AMD EPYC), summing to 4.7 min.", "r²SCAN single point, 10 runs: from 12 s (8 atoms, 150 k-points) to 59 s (16 atoms, 40 k-points, cell with vacuum) on 4 vCPUs (AMD EPYC), summing to 5.0 min.", "r²SCAN single point, 6 runs (cell with vacuum): from 24 s (24 atoms, 40 k-points) to 80 s (48 atoms, 24 k-points) on 16 vCPUs (AMD EPYC), summing to 4.0 min.", "r²SCAN single point with band energies, 4 runs (cell with vacuum): from 30 s (32 atoms, 25 k-points, bands at 17 k-points) to 1.9 min (48 atoms, 24 k-points, bands at 21 k-points) on 16 vCPUs (AMD EPYC), summing to 4.5 min.", "r²SCAN single point with band energies, 2 runs (4 atoms, bands at 1 k-point): 10 s (245 k-points) and 11 s (216 k-points) on 4 vCPUs (AMD EPYC).", "HSE06 single point with band energies (4 atoms, 245 k-points, bands at 2 k-points): 20 s on 16 vCPUs (AMD EPYC).", "HSE06 single point, 3 runs (cell with vacuum): from 2.7 min (16 atoms, 15 k-points) to 7.0 min (28 atoms, 6 k-points) on 16 vCPUs (AMD EPYC), summing to 13 min.", "Together these used 8.5 vCPU-hours.", "These runs were for 4 cuts of its faces together."]}}